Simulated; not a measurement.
{"material": "Pt₃Al with Co on 7 of 24 Pt sites and Bi on 4 of 8 Al sites", "family": "alloyed compounds of solder joints and wire bonds", "design": {"compound": "Pt3Al", "pad_additive": "Co", "pad_percent": 30, "solder_additive": "Bi", "solder_percent": 50}, "formula": "Pt17Co7Al4Bi4", "started_from": "a structure of the plain compound from a list of calculated crystals, which a learned potential may have relaxed", "space_group_of_that_start": "P4/mbm", "method": "r²SCAN, at 0 K, with the cell and atoms relaxed and without spin–orbit coupling", "check_against_measurements": {"summary": "For plain compounds the change of volume passed its check against diffraction, where differences between two missed by 1.6 percentage points (root mean square, 106 crystals), or 2.1 for those of Fe and Co (19). So did an additive's effect on it in alloys without Fe or Co, missing by 0.8 in 10 series. The heat was compared with calorimetry on 52 crystals, and on 11 additions, whose effects it missed by 3.7 kJ for each mole of atoms, against a bar of 2.5, and the energy above rivals is unchecked.", "properties": {"change of volume": {"bar": "missed, with an error in an additive's effect of 1.01 percentage points in alloys with Fe or Co, the only ones that missed, against a bar of 1 and 1.7 for predicting no change", "least_change_taken_as_resolved": "2.2 percentage points"}, "heat of reaction": {"bar": "missed, with an error in a change of 11 kJ for each mole of atoms, against a bar of 8 and 27 for predicting no change", "least_change_taken_as_resolved": "11.1 kJ/mol of atoms"}}}, "warnings": "The compound is in the lowest of the ordered structures that were tried, which isn't always the one that is known, and it may form only when hot or under pressure. Most measured compounds of Cu, Ni, Fe and Co give out more heat than is calculated, so a positive heat needn't mean that one doesn't form. The rivals are the elements and a list of binary compounds, calculated in the same way, with no solid solutions or ternary compounds. Phonons aren't tested.", "volume_change_on_forming_from_the_solid_elements_percent": -9.8, "heat_of_formation_kJ_per_mole_of_atoms": -27.6, "energy_above_its_rivals_kJ_per_mole_of_atoms": 16.53, "rivals_lowest_mixture_by_shares_of_the_atoms": {"CoPt": 0.438, "Pt2Al": 0.375, "PtBi2": 0.188}, "largest_move_of_an_atom_on_relaxing_angstrom": 0.61, "largest_strain_of_the_cells_shape_percent": 2.3, "passes_the_test_of_stability": false, "test_of_stability": "On relaxing, no atom moves by over 0.6 Å and the cell's shape strains by at most 12%. The crystal also lies at most 5 kJ for each mole of atoms above its rivals, or, if the compound without additives already lies above its own rivals, at most 5 kJ more than that.", "volume_cubic_angstrom_per_atom": 15.373, "density_g_per_cm3": 15.773, "structure_before_relaxing": {"cell_angstrom": [[7.8143, 0.0, 0.0], [0.0, 7.8143, 0.0], [-3.9072, -3.9072, 7.9389]], "symbols": ["Al", "Bi", "Al", "Bi", "Co", "Co", "Pt", "Pt", "Pt", "Pt", "Co", "Pt", "Co", "Pt", "Pt", "Pt", "Al", "Bi", "Al", "Bi", "Pt", "Co", "Co", "Pt", "Co", "Pt", "Pt", "Pt", "Pt", "Pt", "Pt", "Pt"], "fractional_positions": [[0.13167, 0.13167, 0.76334], [0.86833, 0.36833, 0.23666], [0.13167, 0.63167, 0.76334], [0.86833, 0.86833, 0.23666], [0.00669, 0.75, 0.0], [0.37308, 0.37308, 0.74615], [0.80737, 0.0, 0.5], [0.0, 0.30737, 0.5], [0.99331, 0.25, 0.0], [0.5, 0.19263, 0.5], [0.69263, 0.5, 0.5], [0.75, 0.50669, 0.0], [0.87308, 0.37308, 0.74615], [0.12692, 0.12692, 0.25385], [0.25, 0.49331, 0.0], [0.62692, 0.12692, 0.25385], [0.63167, 0.63167, 0.76334], [0.36833, 0.86833, 0.23666], [0.63167, 0.13167, 0.76334], [0.36833, 0.36833, 0.23666], [0.50669, 0.25, 0.0], [0.87308, 0.87308, 0.74615], [0.30737, 0.5, 0.5], [0.5, 0.80737, 0.5], [0.49331, 0.75, 0.0], [0.0, 0.69263, 0.5], [0.19263, 0.0, 0.5], [0.25, 0.00669, 0.0], [0.37308, 0.87308, 0.74615], [0.62692, 0.62692, 0.25385], [0.75, 0.99331, 0.0], [0.12692, 0.62692, 0.25385]]}, "structure_after_relaxing": {"cell_angstrom": [[8.0117, -0.0, -0.0001], [-0.0001, 7.8815, 0.0001], [-4.0061, -3.9406, 7.7906]], "symbols": ["Al", "Bi", "Al", "Bi", "Co", "Co", "Pt", "Pt", "Pt", "Pt", "Co", "Pt", "Co", "Pt", "Pt", "Pt", "Al", "Bi", "Al", "Bi", "Pt", "Co", "Co", "Pt", "Co", "Pt", "Pt", "Pt", "Pt", "Pt", "Pt", "Pt"], "fractional_positions": [[0.12185, 0.12472, 0.75001], [0.87464, 0.37411, 0.25498], [0.12941, 0.62739, 0.74991], [0.87528, 0.86914, 0.24493], [-0.02629, 0.72481, -0.05254], [0.375, 0.40485, 0.74998], [0.76962, 0.0208, 0.53891], [0.0152, 0.27649, 0.53374], [0.98058, 0.23189, -0.03888], [0.51855, 0.27621, 0.53372], [0.77611, 0.52735, 0.55255], [0.73485, 0.4926, -0.03368], [0.87498, 0.38729, 0.75], [0.12517, 0.12255, 0.25028], [0.23146, 0.49257, -0.03377], [0.62579, 0.12077, 0.25163], [0.62055, 0.62745, 0.75005], [0.36962, 0.86915, 0.24496], [0.62813, 0.12468, 0.74996], [0.38031, 0.37407, 0.25491], [0.47829, 0.23702, -0.04346], [0.87497, 0.86454, 0.74999], [0.25995, 0.50081, 0.51939], [0.51688, 0.75629, 0.52426], [0.49026, 0.7314, -0.01944], [0.00735, 0.75606, 0.52429], [0.27152, 0.0305, 0.54344], [0.23309, -0.01814, -0.02431], [0.37507, 0.84906, 0.75005], [0.62491, 0.62236, 0.24986], [0.74261, 0.98195, -0.02424], [0.12427, 0.61923, 0.2485]]}, "additives_sites": "One ordered arrangement, the lowest that the learned potential PET-MAD found on relaxing candidates. It also gave the starting volume.", "moments_from_a_parallel_start_bohr_magnetons": [-0.03, -0.04, -0.06, -0.04, 1.73, 1.76, 0.03, 0.02, 0.03, 0.02, 1.73, 0.02, 1.75, -0.04, 0.02, -0.05, -0.06, -0.04, -0.03, -0.04, -0.03, 1.74, 1.71, 0.0, 1.71, 0.0, -0.03, 0.0, 0.04, -0.04, 0.0, -0.05], "run_times": ["search of arrangements with the learned potential PET-MAD (32 atoms): 303 s on 16 vCPUs (AMD EPYC).", "r²SCAN relaxation of the cell (32 atoms): 5,035 s on 16 vCPUs (AMD EPYC).", "r²SCAN relaxation of the cell, 3 runs (32 atoms): 4,831 to 5,497 s each on 60 vCPUs (AMD EPYC)."]}